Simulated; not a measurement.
{"formula": "Rh3Bi14", "space_group": "Fddd", "property": "relaxed structure and formation energy", "method": {"name": "r²SCAN+rVV10", "program": "dft"}, "notes": ["A learned potential took the relaxation's first steps, and DFT finished it. No distortion of lower symmetry was looked for, except any that an order of spins or orbitals brings, so the crystal may be unstable against one.", "The values with spin–orbit coupling rest on a further run, with no atom moved. All the others leave it out. In our tests on four compounds of Pb, formation energies lay 0.12 eV per atom below measured enthalpies on average without the coupling, and 0.03 below with it.", "The hull is built from a list of measured and predicted phases of these elements, in the same method. Most of those were relaxed by a learned potential and then loosely by DFT, which in a few left the potential's cell as it was.", "In our tests the cohesive energies of 22 transition metals missed by 0.4 eV per atom on average, and a compound carries its elements' errors in proportion.", "Without spin–orbit coupling, which lowers free atoms of Tl, Pb, Bi and Po, the cohesive energy is too high.", "The states at the Fermi level are averaged over about 0.1 eV.", "A label such as Rh1 counts that element's sites, in the structure's order.", "The formation energy is relative to fcc Rh and rhombohedral Bi.", "Our list of phases has no other structure of this formula, so none was compared."], "structure": {"origin_choice": 2, "cell": {"a": 6.863, "b": 17.493, "c": 31.821}, "sites": [["Rh", "8a", 0.125, 0.125, 0.125], ["Rh", "16c", 0, 0, 0], ["Bi", "16f", 0.125, 0.4038, 0.125], ["Bi", "32h", 0.0061, 0.256, 0.4279], ["Bi", "32h", 0.0717, 0.3163, 0.9277], ["Bi", "32h", 0.0903, 0.3435, 0.5162]], "relaxed_in": "r²SCAN+rVV10", "before_relaxation": {"source": "a calculated one from the Materials Project", "space_group": "Fddd", "origin_choice": 2, "cell": {"a": 6.932, "b": 17.75, "c": 32.137}, "sites": [["Rh", "8a", 0.125, 0.125, 0.125], ["Rh", "16c", 0, 0, 0], ["Bi", "16f", 0.125, 0.4018, 0.125], ["Bi", "32h", 0.0101, 0.2573, 0.4281], ["Bi", "32h", 0.07, 0.3146, 0.9275], ["Bi", "32h", 0.0912, 0.3445, 0.5167]]}}, "values": {"formation_energy_eV_per_atom": -0.094, "energy_above_hull_meV_per_atom": 29, "cohesive_energy_eV_per_atom": 3.22, "band_gap_eV": 0.0, "states_at_fermi_level_per_eV_per_atom": 0.43, "unenhanced_sommerfeld_coefficient_mJ_per_K2_per_mol_of_atoms": 1.01, "density_g_per_cm3": 11.25, "volume_Å3_per_atom": 28.09, "magnetic_order": "none", "formation_energy_with_spin_orbit_eV_per_atom": -0.056, "band_gap_with_spin_orbit_eV": 0.0, "states_at_fermi_level_with_spin_orbit_per_eV_per_atom": 0.44, "dimensions_of_bonding": 3, "is_polar": false, "nearest_neighbours_Å": {"Rh–Bi": 2.83, "Bi–Bi": 3.15}, "neighbours": {"Rh1": "8 Bi (4 at 2.83 and 4 at 2.86 Å) [square antiprism]", "Rh2": "8 Bi (4 at 2.85, 2 at 2.89 and 2 at 2.90 Å) [cube]", "Bi1": "10 Bi at 3.38 to 3.58 Å", "Bi2": "2 Rh at 2.83 and 2.89 Å and 6 Bi at 3.16 to 3.54 Å", "Bi3": "2 Rh at 2.85 and 2.86 Å (108° apart) and 6 Bi at 3.16 to 3.57 Å", "Bi4": "2 Rh at 2.85 and 2.90 Å and 6 Bi at 3.15 to 3.54 Å"}, "lowest_mixture_of_other_formulas": [{"formula": "RhBi2", "space_group": "P2_1/c", "share_of_atoms": 0.529, "formation_energy_eV_per_atom": -0.232, "structure_is_from": "the Materials Project"}, {"formula": "Bi", "share_of_atoms": 0.471}], "energy_above_that_mixture_meV_per_atom": 29}, "measured": ["The measured Debye temperature is 114 K, by heat capacity, on single crystals (Zhang et al., arXiv:1207.5043, 2012).", "The measured electron–phonon coupling is 0.74, from the critical temperature, by McMillan's formula, on single crystals (Zhang et al., arXiv:1207.5043, 2012).", "The measured superconducting critical temperature is 2.94 K, by heat capacity, on single crystals (Zhang et al., arXiv:1207.5043, 2012).", "The measured Sommerfeld coefficient is 8 ± 1 mJ/K² per mole of formula units, by heat capacity, on single crystals (Zhang et al., arXiv:1207.5043, 2012).", "Measured: Sommerfeld coefficient 0.471 mJ/(K² mol of atoms) (give or take 1, by heat capacity, on single crystals)."], "notes_on_the_results": {"notes": ["The relaxed crystal is itself among the listed phases, one from the Materials Project, and the Materials Project or the COD lists a sample in its space group.", "No lower state came from starting with parallel or opposed spins."], "on_the_method": {"known_error": "On compounds with a large volume per atom in our tests, it missed measured formation enthalpies by 0.06 eV per atom and volumes by 1.7% on average. Its competing phases and elements may have used any of our builds. Put on one zero, their energies agreed within 0.13 meV per atom in nine of ten, but about one magnetic run in fifty ended in another state."}}, "run_times": {"relaxation_and_ground_state": ["The learned potential PET-MAD, first guess at the structure, which DFT may not use (34 atoms): 21 s on 4 vCPUs (AMD EPYC).", "r²SCAN+rVV10 single point, 10 runs: from 15 s (34 atoms, 40 k-points, light settings) to 1.9 min (68 atoms, 20 k-points, spin-polarised, light settings) on 16 vCPUs (AMD EPYC), summing to 8.3 min.", "r²SCAN+rVV10 relaxation (34 atoms, 48 k-points, 6 steps): 50 s on 16 vCPUs (AMD EPYC).", "r²SCAN+rVV10 single point with band energies (34 atoms, 81 k-points, bands at 71 k-points): 69 s on 16 vCPUs (AMD EPYC).", "r²SCAN+rVV10 single point with density of states (34 atoms, 30 k-points, 240-point k-mesh for the density of states): 48 s on 16 vCPUs (AMD EPYC).", "r²SCAN+rVV10+SOC single point with density of states (34 atoms, 30 k-points, 240-point k-mesh for the density of states): 5.7 min on 16 vCPUs (AMD EPYC).", "Together these used 4.5 vCPU-hours."]}}